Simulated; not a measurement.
{"material": "amorphous Y₀.₈Al₀.₂O₁.₅ on Si₃Ge", "family": "amorphous insulators on silicon, germanium and other cubic channels", "design": {"channel": "Si3Ge", "host": "Y", "guest": "Al", "share": 0.2, "nitrogen": 0}, "what": "one cell of amorphous Y₀.₈Al₀.₂O₁.₅", "formula": "Al8Y32O60", "method": "Quenched from the melt with the learned potential PET-MAD, which also gave the vibrations, and relaxed with its cell in r²SCAN (our DFT code). The gap with vibrations is from one snapshot, so its difference from the gap at rest is noisy. A gap is at Γ. It passes over one filled level for every 20 anions, and up to as many empty ones that are spread over fewer than ten atoms. The optical permittivity is from r²SCAN in VASP.", "check_against_measurements": {"summary": "This method failed its check, against internal photoemission from one group on 12 channels and photoemission from seven groups on silicon. Between channels, a change in the insulator's conduction edge over the channel's valence edge was 0.68 eV off (root mean square), where 0.5 was allowed and predicting no change gives 0.70. A change of insulator was 0.69 eV off for electrons, against 0.64, and 0.87 for holes, against 0.92. Without silica, both were about twice as far off as predicting no change. Against internal photoemission, the conduction edges of insulators other than silica lay 0.5 eV too low on silicon, on average, and 0.5 eV too high on germanium. Barriers for holes were 0.7 eV too high on average, and Al₂O₃'s and HfO₂'s on silicon 0.9 to 2.3 eV too high. Nine of the alloy channels weren't compared, SiGe among them. The channel's gap, which the barrier for electrons subtracts, is unchecked, as are the density, the permittivity and the bonds.", "properties": {}}, "caveats": ["By our own rule, a cell is partly crystallised if its cations' strongest Bragg peak is over half a perfect crystal's. Glassy ones have 0.15 to 0.4 of it, and some lie between.", "The hybrid's gaps of these glasses can miss those of real films by about 2 eV either way. Silica's is 9.9 eV against a measured 8.9 (Afanas'ev and Stesmans, 2000)."], "quench_ps": 13.8, "partly_crystallised": false, "density_g_cm3": 4.647, "optical_permittivity_zz": 3.546, "gap_ev": {"r2scan": 4.432, "hse06": 5.423, "dielectric_dependent_pbe0": 6.451, "dielectric_dependent_pbe0_with_vibrations": 6.2}, "cations": {"Al": {"anions_around": 4.125, "median_bond_angstrom": 1.768}, "Y": {"anions_around": 6.375, "median_bond_angstrom": 2.288}}, "largest_force_left_ev_angstrom": 0.049, "structure_from_learned_potential": {"lattice_angstrom": [[11.327, 0.0, 0.0], [0.0, 11.327, 0.0], [0.0, 0.0, 11.327]], "sites_fractional": [["Y", 0.333, 0.8554, 0.4394], ["Y", 0.5649, 0.6759, 0.8214], ["O", 0.4465, 0.2637, 0.1406], ["Al", 0.1617, 0.3802, 0.5238], ["Al", 0.6085, 0.8833, 0.2642], ["O", 0.8235, 0.1391, 0.0966], ["Y", 0.8876, 0.1966, 0.5979], ["Al", 0.5566, 0.9384, 0.9896], ["O", 0.6234, 0.3651, 0.9726], ["O", 0.0361, 0.2905, 0.5076], ["Y", 0.367, 0.0932, 0.2129], ["O", 0.5796, 0.0784, 0.9244], ["Y", 0.5576, 0.3114, 0.7923], ["Y", 0.7888, 0.473, 0.9523], ["O", 0.1321, 0.1766, 0.9669], ["O", 0.3657, 0.5161, 0.2153], ["O", 0.4668, 0.9703, 0.5936], ["Y", 0.6218, 0.2043, 0.0834], ["O", 0.7619, 0.827, 0.2074], ["O", 0.8543, 0.1501, 0.3848], ["Y", 0.0923, 0.32, 0.1079], ["Y", 0.097, 0.7887, 0.9094], ["Y", 0.873, 0.9474, 0.0826], ["O", 0.6533, 0.6348, 0.4921], ["O", 0.0574, 0.7435, 0.2833], ["O", 0.2801, 0.2948, 0.4794], ["O", 0.2558, 0.1359, 0.6977], ["O", 0.8153, 0.803, 0.5094], ["Y", 0.3833, 0.742, 0.0721], ["O", 0.4496, 0.849, 0.9184], ["Y", 0.383, 0.3418, 0.3202], ["O", 0.6932, 0.2566, 0.2538], ["Al", 0.1816, 0.0298, 0.9772], ["O", 0.8421, 0.9929, 0.8803], ["Al", 0.8117, 0.6542, 0.4799], ["Y", 0.3506, 0.5806, 0.6378], ["Y", 0.8259, 0.7906, 0.833], ["Y", 0.0548, 0.6144, 0.6909], ["O", 0.2022, 0.6848, 0.0359], ["Y", 0.1017, 0.0013, 0.6798], ["O", 0.3861, 0.3113, 0.8614], ["O", 0.9661, 0.2966, 0.2542], ["Y", 0.633, 0.4532, 0.5563], ["Y", 0.9266, 0.4269, 0.4112], ["Y", 0.4964, 0.6266, 0.3447], ["Y", 0.0844, 0.1489, 0.3676], ["O", 0.4628, 0.1623, 0.3735], ["O", 0.5172, 0.8219, 0.3835], ["O", 0.464, 0.6001, 0.9686], ["O", 0.2349, 0.6909, 0.7426], ["O", 0.4681, 0.732, 0.6619], ["O", 0.998, 0.8016, 0.7429], ["O", 0.7639, 0.2295, 0.7836], ["O", 0.9865, 0.003, 0.2559], ["O", 0.0083, 0.0427, 0.5203], ["O", 0.7549, 0.5934, 0.093], ["O", 0.5051, 0.4482, 0.4223], ["Y", 0.868, 0.9562, 0.4117], ["Al", 0.6874, 0.7296, 0.1033], ["O", 0.2845, 0.9814, 0.0822], ["O", 0.0618, 0.9469, 0.0331], ["Y", 0.6225, 0.8473, 0.5501], ["O", 0.7764, 0.3371, 0.5089], ["O", 0.2301, 0.8948, 0.5913], ["O", 0.2176, 0.2334, 0.2353], ["O", 0.936, 0.3535, 0.9843], ["Y", 0.6549, 0.168, 0.4313], ["Y", 0.145, 0.8962, 0.2105], ["O", 0.2118, 0.4231, 0.982], ["O", 0.3031, 0.777, 0.2527], ["O", 0.5253, 0.4916, 0.7159], ["O", 0.185, 0.4452, 0.6645], ["O", 0.0363, 0.5873, 0.8799], ["O", 0.6736, 0.8285, 0.984], ["O", 0.7499, 0.052, 0.5811], ["O", 0.5439, 0.9789, 0.1458], ["O", 0.0644, 0.5226, 0.1436], ["O", 0.6749, 0.9826, 0.3656], ["Y", 0.9221, 0.6553, 0.1829], ["Y", 0.9131, 0.182, 0.903], ["O", 0.5523, 0.2409, 0.6112], ["O", 0.7461, 0.6108, 0.8271], ["O", 0.5542, 0.7353, 0.181], ["O", 0.3302, 0.6492, 0.4545], ["Y", 0.3891, 0.1481, 0.5616], ["O", 0.0179, 0.1782, 0.7449], ["Y", 0.6904, 0.0437, 0.7635], ["Y", 0.3549, 0.8734, 0.7354], ["Y", 0.2026, 0.2831, 0.8063], ["Al", 0.8397, 0.2064, 0.2403], ["O", 0.8443, 0.5868, 0.3427], ["O", 0.667, 0.85, 0.7419], ["O", 0.2407, 0.0079, 0.3446], ["O", 0.2017, 0.945, 0.8481], ["Al", 0.1278, 0.5512, 0.0001], ["O", 0.1206, 0.4898, 0.4212], ["O", 0.9199, 0.7678, 0.0116], ["Y", 0.4087, 0.4243, 0.0231], ["Y", 0.1995, 0.6102, 0.2917], ["O", 0.9039, 0.5653, 0.5707]]}, "structure_after_r2scan": {"lattice_angstrom": [[11.439, 0.154, -0.113], [0.154, 11.206, -0.25], [-0.113, -0.25, 11.217]], "sites_fractional": [["Y", 0.3292, 0.8573, 0.4366], ["Y", 0.5571, 0.6707, 0.83], ["O", 0.4414, 0.2596, 0.1465], ["Al", 0.1653, 0.383, 0.5325], ["Al", 0.6057, 0.8851, 0.2606], ["O", 0.8161, 0.1425, 0.0987], ["Y", 0.8968, 0.2035, 0.6004], ["Al", 0.5569, 0.9339, 0.9802], ["O", 0.6104, 0.3626, 0.9818], ["O", 0.0457, 0.2915, 0.5031], ["Y", 0.3588, 0.0989, 0.2187], ["O", 0.5826, 0.0735, 0.9232], ["Y", 0.5529, 0.3084, 0.7936], ["Y", 0.7802, 0.4505, 0.9352], ["O", 0.1364, 0.1774, 0.9738], ["O", 0.3719, 0.5102, 0.2237], ["O", 0.4438, 0.953, 0.5835], ["Y", 0.6145, 0.2002, 0.0861], ["O", 0.7588, 0.8281, 0.2034], ["O", 0.8537, 0.1613, 0.3836], ["Y", 0.0966, 0.3264, 0.114], ["Y", 0.0892, 0.7902, 0.9041], ["Y", 0.8692, 0.9469, 0.0805], ["O", 0.6628, 0.655, 0.4766], ["O", 0.0567, 0.7426, 0.2808], ["O", 0.309, 0.3383, 0.5055], ["O", 0.2421, 0.1352, 0.6815], ["O", 0.821, 0.8154, 0.5096], ["Y", 0.3808, 0.752, 0.0719], ["O", 0.4478, 0.8447, 0.911], ["Y", 0.4045, 0.3505, 0.3376], ["O", 0.6848, 0.2651, 0.2608], ["Al", 0.1817, 0.0271, 0.9777], ["O", 0.8394, 0.9902, 0.8806], ["Al", 0.8182, 0.6681, 0.4667], ["Y", 0.3638, 0.5545, 0.619], ["Y", 0.8202, 0.7825, 0.8202], ["Y", 0.0663, 0.611, 0.6769], ["O", 0.2014, 0.6936, 0.0321], ["Y", 0.0998, 0.9965, 0.6733], ["O", 0.3837, 0.3034, 0.8584], ["O", 0.9605, 0.3038, 0.2523], ["Y", 0.671, 0.5003, 0.5895], ["Y", 0.9248, 0.4293, 0.4189], ["Y", 0.5029, 0.6266, 0.3439], ["Y", 0.075, 0.1451, 0.3608], ["O", 0.4622, 0.1649, 0.3836], ["O", 0.5133, 0.8271, 0.3747], ["O", 0.4542, 0.5976, 0.9698], ["O", 0.2444, 0.6774, 0.7251], ["O", 0.4772, 0.7118, 0.6595], ["O", 0.9933, 0.796, 0.737], ["O", 0.7662, 0.2485, 0.8072], ["O", 0.9806, 0.9982, 0.2517], ["O", 0.0081, 0.0473, 0.5145], ["O", 0.7599, 0.5891, 0.0751], ["O", 0.5234, 0.4606, 0.4499], ["Y", 0.8639, 0.9621, 0.4082], ["Al", 0.6872, 0.7245, 0.0985], ["O", 0.2822, 0.9739, 0.0847], ["O", 0.0571, 0.9555, 0.0281], ["Y", 0.62, 0.8515, 0.5431], ["O", 0.7751, 0.3463, 0.5268], ["O", 0.2161, 0.875, 0.5841], ["O", 0.2157, 0.2418, 0.2531], ["O", 0.9369, 0.3553, 0.9902], ["Y", 0.6566, 0.1788, 0.4425], ["Y", 0.1415, 0.8893, 0.2045], ["O", 0.2144, 0.4195, 0.9832], ["O", 0.2978, 0.7718, 0.2514], ["O", 0.5275, 0.4813, 0.7182], ["O", 0.1728, 0.4344, 0.6819], ["O", 0.0477, 0.5886, 0.8712], ["O", 0.6691, 0.8141, 0.9734], ["O", 0.7651, 0.064, 0.5803], ["O", 0.5416, 0.9752, 0.1397], ["O", 0.0786, 0.527, 0.1423], ["O", 0.6695, 0.9872, 0.3693], ["Y", 0.9264, 0.6498, 0.171], ["Y", 0.9187, 0.1752, 0.9134], ["O", 0.5586, 0.1869, 0.6383], ["O", 0.7365, 0.5927, 0.8007], ["O", 0.5565, 0.7308, 0.1757], ["O", 0.338, 0.6484, 0.4488], ["Y", 0.388, 0.1427, 0.567], ["O", 0.0149, 0.1747, 0.7516], ["Y", 0.6929, 0.0546, 0.7591], ["Y", 0.3458, 0.8499, 0.7269], ["Y", 0.1989, 0.2822, 0.8098], ["Al", 0.8319, 0.2185, 0.2411], ["O", 0.8566, 0.5893, 0.3342], ["O", 0.6663, 0.8606, 0.7345], ["O", 0.2342, 0.0102, 0.3431], ["O", 0.2008, 0.9413, 0.8442], ["Al", 0.1358, 0.5543, 0.9951], ["O", 0.1138, 0.5094, 0.4532], ["O", 0.9195, 0.7678, 0.0053], ["Y", 0.408, 0.4216, 0.0282], ["Y", 0.201, 0.6093, 0.3019], ["O", 0.8832, 0.5702, 0.5708]]}, "run_times": ["r²SCAN and HSE06 on the channel's crystal in our DFT code (8 atoms): 120 s on 16 vCPUs (Intel Xeon).", "melt, quench and vibrations of the glass with PET-MAD, 6 runs (100 atoms): 1,628 to 1,835 s each on 4 vCPUs (AMD EPYC, Intel Xeon).", "r²SCAN relaxation of the glass in our DFT code, 6 runs (100 atoms): 88 to 340 s each on 16 vCPUs (AMD EPYC, Intel Xeon).", "levels of the glass in our DFT code, once with HSE06 and twice with dielectric-dependent PBE0, 6 runs (100 atoms): 212 to 380 s each on 16 vCPUs (AMD EPYC, Intel Xeon).", "melt and quench of the insulator on the channel with PET-MAD, 10 runs (219 atoms): 680 to 1,261 s each on 16 vCPUs (AMD EPYC, Intel Xeon).", "r²SCAN relaxation of the stack in our DFT code, 10 runs (219 atoms): 130 to 404 s each on 16 vCPUs (AMD EPYC, Intel Xeon)."]}